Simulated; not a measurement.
{"formula": "SrGaNpO6", "space_group": "P-31c", "property": "relaxed structure and formation energy", "method": {"name": "r²SCAN", "program": "dft", "known_error": "On compounds of Pa to Cm in our tests, with or without rVV10, it missed over 50 measured formation enthalpies by 0.07 to 0.08 eV per atom and 147 volumes by 2.2% on average."}, "notes": ["A learned potential took the relaxation's first steps, and DFT finished it. No distortion of lower symmetry was looked for, except any that an order of spins or orbitals brings, so the crystal may be unstable against one.", "The values with spin–orbit coupling rest on a further run, with no atom moved. All the others leave it out. With Pa to Cm we haven't tested the coupling's effect on the formation energy against measurement, and it can differ much between functionals and between programs.", "The hull is built from a list of measured and predicted phases of these elements, in the same method. Most of those were relaxed by a learned potential and then loosely by DFT, which in a few left the potential's cell as it was.", "In our tests the cohesive energies of Th to Cm missed by up to 1 eV per atom.", "Our list of phases has no other structure of this formula, so none was compared.", "Neptunium has no stable isotope, so this crystal is radioactive.", "Where empty 5f levels set the gap, that in r²SCAN can be far narrower than a hybrid functional's, and we haven't tested it against measurement.", "With spin–orbit coupling a gap in r²SCAN is usually too narrow, so it needn't be nearer the real one than the gap without."], "structure": {"cell": {"a": 5.295, "c": 10.807}, "sites": [["Sr", "2b", 0, 0, 0], ["Ga", "2c", "1/3", "2/3", 0.25], ["Np", "2d", "2/3", "1/3", 0.25], ["O", "12i", 0.0037, 0.3722, 0.1481]], "relaxed_in": "r²SCAN", "before_relaxation": {"source": "a calculated one from the Alexandria database", "space_group": "P-31c", "cell": {"a": 5.346, "c": 10.936}, "sites": [["Sr", "2b", 0, 0, 0], ["Ga", "2c", "1/3", "2/3", 0.25], ["Np", "2d", "2/3", "1/3", 0.25], ["O", "12i", 0.0018, 0.371, 0.1478]]}}, "values": {"formation_energy_eV_per_atom": -2.619, "energy_above_hull_meV_per_atom": 146, "cohesive_energy_eV_per_atom": 5.51, "band_gap_eV": 1.31, "gap_is_direct": true, "least_direct_gap_eV": 1.31, "density_g_per_cm3": 6.21, "volume_Å3_per_atom": 14.58, "magnetic_order": "none", "formation_energy_with_spin_orbit_eV_per_atom": -2.666, "band_gap_with_spin_orbit_eV": 1.07, "least_direct_gap_with_spin_orbit_eV": 1.07, "dimensions_of_bonding": 3, "is_polar": false, "nearest_neighbours_Å": {"Ga–O": 1.99, "Np–O": 2.02, "Sr–O": 2.53}, "neighbours": {"Sr": "6 O at 2.53 Å [SrO₆ octahedron, angles 84 to 96°]", "Ga": "6 O at 1.99 Å [GaO₆ octahedron, angles 81 to 95°]", "Np": "6 O at 2.02 Å [NpO₆ octahedron, angles 80 to 95°]", "O": "1 Ga at 1.99 Å, 1 Np at 2.02 Å and 1 Sr at 2.53 Å"}, "shortest_distances_of_other_pairs_Å": {"Ga–Np": 3.06}, "lowest_mixture_of_other_formulas": [{"formula": "SrNpO4", "space_group": "Pbcm", "share_of_atoms": 0.667, "formation_energy_eV_per_atom": -3.276, "structure_is_by_analogy": true}, {"formula": "Ga2O3", "space_group": "C2/m", "share_of_atoms": 0.278, "formation_energy_eV_per_atom": -2.087, "structure_is_from": "the Materials Project"}, {"formula": "O2", "space_group": "C2/m", "share_of_atoms": 0.056, "formation_energy_eV_per_atom": -0.028, "structure_is_from": "the Materials Project"}], "energy_above_that_mixture_meV_per_atom": 146}, "notes_on_the_results": {"notes": ["Through its 6 O, Sr shares corners with 6 Ga and 6 Np. Through its 6 O, Ga shares edges with 3 Np, and corners with 6 Sr. Through its 6 O, Np shares edges with 3 Ga, and corners with 6 Sr.", "The formation energy is relative to fcc Sr (ferromagnetic in r²SCAN, unlike the real metal; the moments lower that metal by about 8 meV per Sr atom), α-Ga, α-Np and O₂ molecules.", "No moments survive from a start with parallel spins.", "The band gap is direct, at Γ."]}, "run_times": {"relaxation_and_ground_state": ["The learned potential PET-OMat, first guess at the structure, which DFT may not use (18 atoms): 11 s on 4 vCPUs (AMD EPYC).", "r²SCAN single point, 3 runs (18 atoms): from 11 s (32 k-points) to 86 s (48 k-points, spin-polarised) on 4 vCPUs (Intel Xeon), summing to 2.0 min.", "r²SCAN single point (18 atoms, 48 k-points, spin-polarised): 33 s on 16 vCPUs (Intel Xeon).", "r²SCAN relaxation (18 atoms, 48 k-points, 5 steps): 65 s on 4 vCPUs (Intel Xeon).", "r²SCAN single point with band energies, 2 runs (18 atoms, 48 k-points): 16 s (bands at 3 k-points) and 36 s (bands at 35 k-points) on 4 vCPUs (Intel Xeon).", "r²SCAN+SOC single point with band energies, 2 runs (18 atoms, 32 k-points): 37 s (bands at 7 k-points) and 4.0 min (with a search for the band edges over many further k-points) on 16 vCPUs (Intel Xeon).", "Together these used 1.7 vCPU-hours."]}}